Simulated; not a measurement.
{"formula": "C12H10N2PtS2", "space_group": "C2/c", "property": "effective masses", "method": {"name": "r²SCAN+rVV10 without spin–orbit coupling or phonons, as the bare bands' conductivity masses, averaged over each edge's carriers at 300 K", "program": "The DFT code and BoltzTraP2 26.3.1"}, "notes": ["A carrier's mass is the harmonic mean over directions.", "The distance to the next band is the least at one k-point, among the states within 0.1 eV of the edge.", "Coordinates of k are in the reciprocal axes of the conventional cell."], "caution": "The crystal's structure or ground state is in some doubt; see the notes after the results.", "values": {"electron_mass_mₑ": 5.8, "electron_masses_by_direction_mₑ": {"at 5° from the normal to the bc plane": 3.2, "along b": 5.9, "at 5° from c": 31}, "electron_density_of_states_mass_mₑ": 5.6, "effective_density_of_conduction_states_at_300_K_per_cm3": 3.3e+20, "conduction_bottom_at": "zone-boundary point k = (1, 0, 0)", "distance_to_the_next_conduction_band_eV": 0.0, "hole_mass_mₑ": 4.6, "hole_masses_by_direction_mₑ": {"along b": 2.4, "at 3° from c": 5.7, "at 3° from the normal to the bc plane": 19}, "hole_density_of_states_mass_mₑ": 4.5, "effective_density_of_valence_states_at_300_K_per_cm3": 2.4e+20, "valence_top_at": "zone-boundary point k = (1, 0, 0)", "distance_to_the_next_valence_band_eV": 0.13}, "structure": {"cell": {"a": 16.264, "b": 11.469, "c": 6.887, "beta": 114.57}, "sites": [["N", "8f", 0.085, 0.0597, 0.2843], ["H", "8f", 0.066, 0.2334, 0.7681], ["H", "8f", 0.0808, 0.4531, 0.7743], ["H", "8f", 0.2002, 0.1549, 0.3377], ["H", "8f", 0.2048, 0.4822, 0.1376], ["H", "8f", 0.2262, 0.2165, 0.8198], ["Pt", "4e", 0, 0.1971, 0.25], ["C", "8f", 0.0434, 0.4671, 0.2645], ["C", "8f", 0.0472, 0.048, 0.7682], ["C", "8f", 0.0975, 0.1488, 0.7832], ["C", "8f", 0.1725, 0.0677, 0.3201], ["C", "8f", 0.1869, 0.1394, 0.8146], ["C", "8f", 0.2252, 0.0291, 0.8354], ["S", "8f", 0.1016, 0.3374, 0.2857]], "relaxed_in": "r²SCAN+rVV10", "starting_structure": "a measured one from the Crystallography Open Database"}, "ground_state": {"method": "r²SCAN+rVV10", "program": "dft", "energy_above_hull_meV_per_atom": 212, "magnetic_order": "none"}, "notes_on_the_results": {"notes": ["The remaining notes are on the crystal's structure and ground state.", "Its volume ends 5% smaller than in the measured structure from which it began. The calculation leaves out thermal and zero-point expansion.", "In our tests on crystals of molecules, so narrow a gap in r²SCAN+rVV10 was typically 25 to 40% narrower than HSE06's."], "on_the_method": {"known_error": "We have no test on crystals of molecules or on bands as narrow as its electrons' and holes', whose masses depend strongly on the functional, and whose real carriers often hop as small polarons."}}, "run_times": {"this_property": ["r²SCAN+rVV10 single point with band energies, 5 runs (54 atoms, 24 k-points): from 14 s (bands at 33 k-points) to 78 s (bands at 320 k-points) on 16 vCPUs (Intel Xeon), summing to 4.2 min.", "BoltzTraP2, band interpolation and Boltzmann transport (54 atoms, 4 bands, 408 irreducible k-points): 4 s on 4 vCPUs (Intel Xeon).", "Together these used 67 vCPU-minutes."]}}